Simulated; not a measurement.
{"formula": "HfPdCu", "space_group": "P4/nmm", "property": "relaxed structure and formation energy", "method": {"name": "r²SCAN", "program": "dft", "known_error": "On alloys and other crystals with few anions or none in our tests, it missed measured formation enthalpies by 0.05 eV per atom and volumes by 1.5% on average. Its competing phases and elements may have used any of our builds. Put on one zero, their energies agreed within 0.13 meV per atom in nine of ten, but about one magnetic run in fifty ended in another state."}, "notes": ["A learned potential took the relaxation's first steps, and DFT finished it. No distortion of lower symmetry was looked for, except any that an order of spins or orbitals brings, so the crystal may be unstable against one.", "The values with spin–orbit coupling rest on a further run, with no atom moved. All the others leave it out.", "The hull is built from a list of measured and predicted phases of these elements, in the same method. Most of those were relaxed by a learned potential and then loosely by DFT, which in a few left the potential's cell as it was.", "In our tests the cohesive energies of 22 transition metals missed by 0.4 eV per atom on average, and a compound carries its elements' errors in proportion.", "The states at the Fermi level are averaged over about 0.1 eV.", "The formation energy is relative to hcp Hf, fcc Pd (ferromagnetic in r²SCAN, unlike the real metal; the moments lower that metal by about 10 meV per Pd atom) and fcc Cu."], "values": {"formation_energy_eV_per_atom": -0.52, "energy_above_hull_meV_per_atom": 22, "cohesive_energy_eV_per_atom": 5.31, "band_gap_eV": 0.0, "states_at_fermi_level_per_eV_per_atom": 0.32, "unenhanced_sommerfeld_coefficient_mJ_per_K2_per_mol_of_atoms": 0.76, "density_g_per_cm3": 12.07, "volume_Å3_per_atom": 15.98, "magnetic_order": "none", "formation_energy_with_spin_orbit_eV_per_atom": -0.522, "band_gap_with_spin_orbit_eV": 0.0, "states_at_fermi_level_with_spin_orbit_per_eV_per_atom": 0.32, "dimensions_of_bonding": 3, "is_polar": false, "nearest_neighbours_Å": {"Hf–Cu": 2.68, "Hf–Pd": 2.72}, "neighbours": {"Hf": "5 Cu (1 at 2.68 and 4 at 2.81 Å), 5 Pd (4 at 2.72 and 1 at 2.91 Å) and 4 Hf at 3.39 Å", "Pd": "5 Hf (4 at 2.72 and 1 at 2.91 Å), 1 Cu at 2.75 Å and 4 Pd at 2.89 Å", "Cu": "5 Hf (1 at 2.68 and 4 at 2.81 Å), 4 Cu at 2.69 Å and 1 Pd at 2.75 Å"}, "lowest_mixture_of_other_formulas": [{"formula": "Hf2Pd3Cu", "space_group": "P4mm", "share_of_atoms": 0.667, "formation_energy_eV_per_atom": -0.7, "structure_is_from": "OQMD"}, {"formula": "Hf7Cu10", "space_group": "Cmce", "share_of_atoms": 0.195, "formation_energy_eV_per_atom": -0.19, "structure_is_from": "the Materials Project"}, {"formula": "Hf2Cu7", "space_group": "C2/m", "share_of_atoms": 0.138, "formation_energy_eV_per_atom": -0.168, "structure_is_by_analogy": true}], "energy_above_that_mixture_meV_per_atom": 8}, "structure": {"origin_choice": 2, "cell": {"a": 3.392, "c": 8.335}, "sites": [["Hf", "2c", 0.25, 0.25, 0.2481], ["Pd", "2c", 0.25, 0.25, 0.5968], ["Cu", "2c", 0.25, 0.25, 0.9269]], "relaxed_in": "r²SCAN", "before_relaxation": {"source": "a calculated one from the Open Quantum Materials Database", "space_group": "P4/nmm", "origin_choice": 2, "cell": {"a": 3.413, "c": 8.37}, "sites": [["Hf", "2c", 0.25, 0.25, 0.2488], ["Pd", "2c", 0.25, 0.25, 0.5972], ["Cu", "2c", 0.25, 0.25, 0.9255]]}}, "notes_on_the_results": {"notes": ["The crystal lies 22 meV per atom above another structure of this formula, one from Alexandria in space group I4mm. That structure has a formation energy of −0.541 eV per atom and 15.9 Å³ per atom, and is listed with 3 atoms in its primitive cell. On its own mesh of k-points, that structure's gap is zero in r²SCAN.", "No lower state came from starting with parallel spins."]}, "run_times": {"relaxation_and_ground_state": ["The learned potential PET-MAD, first guess at the structure, which DFT may not use (6 atoms): 11 s on 4 vCPUs (AMD EPYC).", "r²SCAN single point, 5 runs (6 atoms): from 11 s (100 k-points, spin-polarised) to 27 s (968 k-points) on 4 vCPUs (Intel Xeon), summing to 89 s.", "r²SCAN relaxation (6 atoms, 384 k-points, 5 steps): 18 s on 4 vCPUs (Intel Xeon).", "r²SCAN single point with band energies (6 atoms, 432 k-points, bands at 234 k-points): 39 s on 4 vCPUs (Intel Xeon).", "r²SCAN single point with density of states (6 atoms, 216 k-points, 1,728-point k-mesh for the density of states): 27 s on 4 vCPUs (Intel Xeon).", "r²SCAN+SOC single point with density of states (6 atoms, 216 k-points, 1,728-point k-mesh for the density of states): 21 s on 16 vCPUs (Intel Xeon).", "Together these used 18 vCPU-minutes."]}}